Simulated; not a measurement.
{"formula": "CsCd(CO3)2", "space_group": "C2/c", "property": "relaxed structure and formation energy", "method": {"name": "r²SCAN", "program": "dft", "known_error": "On oxides and halides in our tests, it missed measured formation enthalpies by 0.07 eV per atom and volumes by 1% on average. Its competing phases and elements may have used any of our builds. Put on one zero, their energies agreed within 0.13 meV per atom in nine of ten, but about one magnetic run in fifty ended in another state."}, "notes": ["The hull is built from a list of measured and predicted phases of these elements, in the same method. Most of those were relaxed by a learned potential and then loosely by DFT, which in a few left the potential's cell as it was.", "The states at the Fermi level are averaged over about 0.1 eV.", "A label such as O1 counts that element's sites, in the structure's order.", "The formation energy is relative to bcc Cs, hcp Cd, graphite and O₂ molecules.", "Our list of phases has no other structure of this formula, so none was compared.", "r²SCAN can give a metal moments that are too large, or that the real one lacks, and can choose the wrong order."], "caution": "Some of these results are doubtful; see the notes after them.", "structure": {"cell": {"a": 9.218, "b": 9.793, "c": 7.634, "beta": 117.17}, "sites": [["Cs", "4e", 0, 0.1076, 0.25], ["Cd", "4e", 0, 0.6452, 0.25], ["C", "8f", 0.21, 0.3942, 0.2197], ["O", "8f", 0.0763, 0.3576, 0.0745], ["O", "8f", 0.1582, 0.1728, 0.7293], ["O", "8f", 0.2138, 0.4992, 0.3218]], "relaxed_in": "r²SCAN", "before_relaxation": {"source": "a calculated one from the Alexandria database", "space_group": "C2/c", "cell": {"a": 9.394, "b": 10.071, "c": 7.639, "beta": 114.55}, "sites": [["Cs", "4e", 0, 0.1037, 0.25], ["Cd", "4e", 0, 0.6435, 0.25], ["C", "8f", 0.2135, 0.3876, 0.2156], ["O", "8f", 0.0938, 0.3381, 0.075], ["O", "8f", 0.1544, 0.1741, 0.7136], ["O", "8f", 0.2043, 0.499, 0.2947]]}}, "values": {"formation_energy_eV_per_atom": -1.456, "energy_above_hull_meV_per_atom": 89, "cohesive_energy_eV_per_atom": 4.86, "band_gap_eV": 0.0, "states_at_fermi_level_per_eV_per_atom": 0.45, "unenhanced_sommerfeld_coefficient_mJ_per_K2_per_mol_of_atoms": 1.05, "density_g_per_cm3": 3.96, "volume_Å3_per_atom": 15.33, "magnetic_order": "ferromagnetic", "kind_of_order_is_decided_in_this_method": false, "net_moment_μB_per_formula_unit": 1.0, "dimensions_of_bonding": 3, "is_polar": false, "nearest_neighbours_Å": {"C–O": 1.27, "Cd–O": 2.25, "Cs–O": 3.02}, "neighbours": {"Cs": "10 O at 3.02 to 3.32 Å and 2 C at 3.32 Å [2 more C at 3.48 Å]", "Cd": "6 O (2 at 2.25, 2 at 2.29 and 2 at 2.35 Å) [CdO₆ octahedron, angles 80 to 103°]", "C": "3 O (1 at 1.27 and 2 at 1.28 Å) and 1 Cs at 3.32 Å", "O1": "1 C at 1.28 Å, 1 Cd at 2.25 Å (C–O–Cd 131°) and 1 Cs at 3.02 Å", "O2": "1 C at 1.27 Å, 1 Cd at 2.35 Å (C–O–Cd 154°) and 2 Cs at 3.15 and 3.32 Å", "O3": "1 C at 1.28 Å, 1 Cd at 2.29 Å (C–O–Cd 125°) and 2 Cs at 3.12 and 3.30 Å"}, "lowest_mixture_of_other_formulas": [{"formula": "CdCO3", "space_group": "R-3c", "share_of_atoms": 0.5, "formation_energy_eV_per_atom": -1.508, "structure_is_from": "the Materials Project"}, {"formula": "Cs2C2O5", "space_group": "P2_1", "share_of_atoms": 0.45, "formation_energy_eV_per_atom": -1.755, "structure_is_from": "our own calculations"}, {"formula": "O2", "space_group": "C2/m", "share_of_atoms": 0.05, "formation_energy_eV_per_atom": -0.028, "structure_is_from": "the Materials Project"}], "energy_above_that_mixture_meV_per_atom": 89}, "notes_on_the_results": {"notes": ["DFT reaches this structure both by itself and after a learned potential has taken the relaxation's first steps. No distortion of lower symmetry was looked for, except any that an order of spins or orbitals brings, so the crystal may be unstable against one.", "A rougher run with slight opposed spins ended close enough in energy to parallel spins that those may not be the lowest, so the kind of order isn't decided.", "Through its 6 O, Cd shares corners with 6 C. Through its 3 O, C shares corners with 3 Cd. That count leaves out Cs.", "The crystal's carriers and moments are those of holes in its anions' p bands. A functional without exact exchange spreads such holes too far, and so can a hybrid on the same symmetric structure. A real crystal would probably trap them, on single anions or in bonds between two, and not be a magnetic metal."]}, "run_times": {"relaxation_and_ground_state": ["The learned potential PET-MAD, first guess at the structure, which DFT may not use (20 atoms): 12 s on 4 vCPUs (AMD EPYC).", "r²SCAN single point, 2 runs (20 atoms, 36 k-points, spin-polarised): 30 to 33 s each on 4 vCPUs (Intel Xeon).", "r²SCAN single point, 14 runs (20 atoms): from 8 s to 41 s (both of those: 100 k-points, spin-polarised, light settings) on 16 vCPUs, summing to 4.2 min.", "r²SCAN relaxation, 4 runs (20 atoms): from 22 s (128 k-points, 5 steps) to 63 s (128 k-points, spin-polarised, 7 steps) on 16 vCPUs (Intel Xeon), summing to 2.5 min.", "r²SCAN single point with band energies, 2 runs (20 atoms, 270 k-points, spin-polarised): 44 s (bands at 10 k-points) and 2.0 min (bands at 221 k-points) on 16 vCPUs (Intel Xeon).", "Together these used 2.6 vCPU-hours."]}}